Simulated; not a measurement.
{"material": "amorphous SiO₂/largely crystalline HfO₂ with an oxide layer of 50% La and 50% Na, at 10.9×10¹⁴ cations/cm²", "family": "thinner and thicker dipole layers between amorphous silica and largely crystalline hafnia", "design": {"dopant": "Na", "codopant": "La", "share": 50, "cations": 12}, "added_cations_1e14_per_cm2": {"La": 5.44, "Na": 5.44}, "method": "Learned potentials made this structure. NEP89 quenched the two films, and PET-MAD relaxed them, and then, with every mass set to 25 u, melted the middle of the stack at 5000 K, held it at 3200 K for 4.5 ps, cooled it to 1400 K in 9 ps and then to 100 K, and relaxed it. r²SCAN at 500 eV (PAW, Γ point, dipole correction) then relaxed it for up to 12 steps, towards 0.12 eV/Å. Atoms tagged 0 stayed where the potentials put them, and those tagged 2 moved as one body. The undoped stacks' and crystalline oxides' values were calculated beforehand in the DFT code, with the same PAW files. A threshold shift is the vacuum step of a blank, which is the same stack with a layer of HfO₂, less this stack's. The blank's layer has as many cations as this one. What HSE06 adds to the blank is taken from a blank with eight. No cell was tested for whether bonds still join the silica to the hafnia.", "check_against_measurements": "At this dose the method failed its check. With La, Al and Y, mean shifts from the blank were 0.37 V off, where predicting no shift gives 0.29, though the three came out in the measured order. From the stack with no layer, which wasn't the check's zero, they were 0.20 V off. The measured values were interpolated or scaled from other doses, and the other elements and quantities are unchecked at this one. Measured with La alone, in other stacks: −55 mV for each 10¹⁴/cm² (Suarez-Segovia et al., IEEE Electron Device Letters), and −0.35 V from a cap of unknown dose (Sato et al., VLSI Symposium 2008). No measured shift was compared for Na.", "limits": "There is no silicon channel, gate metal or fixed charge, and the layer was put at the interface by hand. The potentials have no explicit long-range electrostatics. PET-MAD's energies favour large dipoles more than r²SCAN's do, so it probably exaggerates differences between layers. The slab's free faces can set its gap. The melt's height is fixed by an assumed volume for each oxide, which the added thickness mostly repeats.", "note": "This is one small glass. Its step scatters from glass to glass by 0.6 to 1.2 V, depending on the layer, so only the mean of many is a prediction. A state's shares are as the DFT code divides it among the atoms, and another division would give other shares.", "zero_of_the_shifts": "The blank only adds HfO₂ to HfO₂, which should shift nothing, yet its vacuum step lies 0.41 ± 0.05 V from that of the stack with no layer, for an unknown cause. So the zero of these shifts is unsure by about that much, and those from the blank were mostly more negative than the measured ones.", "threshold_shift_of_all_cells_V": {"mean": -1.613, "standard_error": 0.081, "cells": 126, "mean_from_the_stack_with_no_layer": -1.198}, "r2SCAN": {"vacuum_step_hafnia_less_silica_eV": 0.6, "slab_gap_eV": 3.858, "highest_filled_state_shares": {"O": 0.95, "Si": 0.0, "Hf": 0.05, "Na": 0.0, "La": 0.0}, "lowest_empty_state_shares": {"O": 0.68, "Si": 0.27, "Hf": 0.0, "Na": 0.04, "La": 0.01}, "threshold_shift_V": -2.058, "largest_force_left_eV_per_angstrom": 0.102, "dopants": {"La": {"effective_coordination_number": 4.99, "oxygen_bond_angstrom": 2.398, "share_of_its_oxygens_on_Si": 0.33, "share_of_its_oxygens_on_Hf": 0.57}, "Na": {"effective_coordination_number": 4.62, "oxygen_bond_angstrom": 2.391, "share_of_its_oxygens_on_Si": 0.57, "share_of_its_oxygens_on_Hf": 0.47}}, "Si_O_Si_bridges": 44, "oxygens_on_one_Si": 9, "O_O_bonds": 0}, "structure_from_the_learned_potentials": {"cell_angstrom": [10.5, 10.5, 30.0], "elements": "O O O O O O O O O Si O O Si Si O Si Si Si O O O O O O O Si O O O O O Si O O O O O O O O O O Si Si Si O Si O O O Si O O O Si Si O O Si Si Si O Si O Si Si O O Si O Si Si O Hf O O O O O O O Hf Hf O O O Hf Hf O Hf O O O Hf Hf O Hf O O O Hf O O O O O O Hf O O O O Hf O O Hf O Hf Hf O O O O Hf O Hf O O O O O Hf O Hf Hf O Hf Hf O Hf O Hf O O Na La O La O La La La O Na O La O Na Na O O O O O Na Na O O", "tags": "100100010010101110101101110110001101111000110010000000101110111110110000222121121221112121122211111112121211212221111122122112111222221221222122111111111111111111111111", "positions_angstrom": [[1.021, 0.782, 10.232], [7.977, 2.748, 6.946], [0.426, 9.484, 7.529], [8.002, 9.512, 14.208], [2.584, 2.646, 5.819], [4.185, 0.449, 6.28], [9.515, 9.741, 5.342], [1.561, 5.787, 9.919], [2.039, 4.202, 7.845], [7.746, 1.691, 8.142], [1.11, 8.885, 11.648], [6.371, 1.012, 7.685], [2.476, 0.962, 9.547], [0.568, 9.525, 5.902], [4.629, 4.382, 10.982], [5.329, 5.196, 9.796], [1.422, 5.145, 11.443], [9.56, 9.828, 8.316], [5.674, 0.178, 10.225], [1.297, 8.131, 5.405], [8.741, 6.136, 10.158], [3.136, 10.004, 9.632], [8.597, 4.931, 5.705], [9.779, 7.198, 12.394], [7.518, 1.992, 9.778], [3.864, 3.023, 11.585], [0.085, 3.268, 6.317], [7.806, 5.354, 12.616], [6.044, 6.489, 10.426], [8.351, 9.051, 7.561], [9.152, 0.88, 8.146], [5.559, 10.349, 6.938], [1.112, 2.018, 14.155], [10.328, 4.756, 11.676], [2.138, 6.81, 7.581], [1.216, 8.21, 14.229], [9.771, 9.403, 9.857], [2.848, 2.864, 15.826], [5.512, 2.339, 11.691], [9.245, 4.48, 8.289], [2.243, 1.184, 7.971], [7.773, 6.522, 7.656], [9.025, 5.855, 11.799], [6.974, 9.711, 12.993], [9.147, 3.828, 6.78], [1.614, 5.299, 5.522], [2.71, 1.97, 14.435], [8.038, 7.598, 5.319], [1.598, 0.23, 5.569], [6.657, 4.666, 8.916], [1.607, 3.85, 6.327], [4.051, 5.562, 8.839], [10.165, 6.702, 6.685], [6.602, 9.758, 5.798], [6.493, 1.339, 10.947], [1.216, 6.734, 6.246], [3.372, 2.022, 10.332], [6.95, 8.426, 11.97], [4.677, 9.562, 9.686], [2.69, 1.112, 6.402], [5.642, 7.496, 11.62], [1.729, 6.375, 12.451], [0.197, 10.119, 11.068], [4.554, 8.426, 10.811], [0.787, 7.697, 12.796], [8.066, 5.465, 8.836], [3.337, 0.493, 14.721], [9.926, 0.451, 12.132], [8.619, 6.443, 6.283], [5.19, 9.317, 8.17], [2.451, 5.576, 8.593], [8.099, 9.102, 5.949], [5.619, 4.009, 22.863], [4.149, 7.51, 24.251], [2.854, 2.262, 24.626], [4.418, 10.355, 20.028], [5.296, 9.259, 24.676], [4.084, 6.821, 16.098], [4.522, 0.767, 17.359], [8.148, 4.011, 22.674], [9.545, 6.927, 19.321], [6.736, 5.759, 23.154], [1.485, 2.262, 23.151], [1.516, 2.259, 21.12], [9.205, 9.281, 20.554], [4.962, 6.925, 12.927], [1.486, 9.261, 23.149], [8.54, 3.781, 20.509], [0.047, 2.259, 24.677], [2.768, 0.74, 20.426], [6.566, 1.724, 15.167], [2.854, 9.264, 24.623], [2.852, 5.765, 24.625], [4.149, 0.509, 24.253], [3.064, 7.235, 20.414], [9.022, 3.347, 14.735], [2.303, 4.026, 20.496], [4.026, 5.529, 20.213], [4.066, 7.973, 18.797], [2.178, 4.31, 18.494], [5.262, 0.328, 15.463], [2.899, 7.511, 22.666], [1.772, 9.26, 20.8], [5.294, 5.758, 24.676], [10.439, 4.245, 20.084], [8.103, 5.762, 24.63], [7.099, 2.28, 21.049], [3.56, 2.531, 17.774], [0.369, 4.012, 22.864], [6.761, 9.223, 21.066], [0.37, 7.512, 22.863], [0.047, 9.261, 24.676], [9.4, 7.511, 24.256], [6.77, 5.48, 16.148], [1.921, 1.246, 18.558], [0.384, 5.373, 18.441], [9.306, 1.76, 19.744], [5.472, 9.533, 18.545], [4.148, 4.008, 24.254], [8.149, 0.511, 22.672], [5.159, 3.618, 17.712], [8.105, 2.263, 24.631], [8.15, 7.51, 22.672], [10.43, 1.525, 18.128], [1.641, 5.889, 21.081], [6.736, 2.261, 23.156], [0.089, 9.815, 18.055], [5.867, 9.188, 16.467], [7.69, 4.224, 18.863], [2.899, 0.511, 22.668], [5.621, 0.511, 22.864], [9.402, 0.509, 24.255], [0.37, 0.511, 22.86], [1.484, 5.762, 23.15], [0.253, 8.617, 19.539], [5.296, 2.26, 24.681], [6.737, 9.26, 23.153], [7.881, 0.427, 20.508], [5.623, 7.51, 22.863], [9.399, 4.01, 24.258], [8.105, 9.263, 24.629], [7.854, 7.536, 20.429], [2.896, 4.011, 22.67], [0.046, 5.761, 24.679], [3.35, 9.239, 12.982], [0.496, 4.155, 15.197], [3.723, 2.57, 19.914], [9.272, 1.072, 14.315], [0.642, 6.08, 16.545], [7.528, 3.306, 16.733], [6.123, 7.202, 14.886], [5.33, 5.936, 18.02], [9.236, 1.15, 16.627], [5.526, 3.766, 20.381], [1.612, 7.162, 18.848], [2.204, 7.801, 16.455], [7.116, 0.174, 18.722], [8.329, 9.554, 17.063], [6.627, 3.619, 13.41], [5.485, 9.764, 13.654], [7.24, 5.692, 21.017], [6.755, 7.81, 18.791], [2.271, 3.832, 11.583], [10.312, 3.543, 17.4], [0.11, 7.37, 9.369], [10.072, 2.528, 10.997], [3.61, 2.613, 13.196], [7.332, 0.604, 12.154]]}, "structure_after_r2SCAN": {"cell_angstrom": [10.5, 10.5, 30.0], "elements": "O O O O O O O O O Si O O Si Si O Si Si Si O O O O O O O Si O O O O O Si O O O O O O O O O O Si Si Si O Si O O O Si O O O Si Si O O Si Si Si O Si O Si Si O O Si O Si Si O Hf O O O O O O O Hf Hf O O O Hf Hf O Hf O O O Hf Hf O Hf O O O Hf O O O O O O Hf O O O O Hf O O Hf O Hf Hf O O O O Hf O Hf O O O O O Hf O Hf Hf O Hf Hf O Hf O Hf O O Na La O La O La La La O Na O La O Na Na O O O O O Na Na O O", "tags": "100100010010101110101101110110001101111000110010000000101110111110110000222121121221112121122211111112121211212221111122122112111222221221222122111111111111111111111111", "positions_angstrom": [[1.063, 0.781, 10.241], [7.977, 2.748, 6.946], [0.426, 9.484, 7.529], [8.024, 9.449, 14.063], [2.584, 2.646, 5.819], [4.185, 0.449, 6.28], [9.515, 9.741, 5.342], [1.55, 5.794, 9.905], [2.039, 4.202, 7.845], [7.746, 1.691, 8.142], [1.262, 8.808, 11.438], [6.371, 1.012, 7.685], [2.506, 0.98, 9.542], [0.568, 9.525, 5.902], [4.645, 4.433, 10.983], [5.341, 5.22, 9.78], [1.45, 5.158, 11.427], [9.56, 9.828, 8.316], [5.697, 0.192, 10.226], [1.297, 8.131, 5.405], [8.769, 6.133, 10.152], [3.175, 10.036, 9.623], [8.597, 4.931, 5.705], [9.919, 7.268, 12.318], [7.496, 2.042, 9.726], [3.938, 3.04, 11.549], [0.085, 3.268, 6.317], [7.853, 5.602, 12.678], [6.079, 6.516, 10.359], [8.351, 9.051, 7.561], [9.152, 0.88, 8.146], [5.559, 10.349, 6.938], [1.162, 2.056, 13.914], [10.361, 4.798, 11.727], [2.138, 6.81, 7.581], [1.441, 8.338, 14.061], [9.781, 9.396, 9.846], [2.817, 2.91, 15.676], [5.579, 2.389, 11.636], [9.245, 4.48, 8.289], [2.243, 1.184, 7.971], [7.773, 6.522, 7.656], [9.092, 5.937, 11.798], [7.038, 9.742, 12.836], [9.147, 3.828, 6.78], [1.614, 5.299, 5.522], [2.732, 1.979, 14.321], [8.038, 7.598, 5.319], [1.598, 0.23, 5.569], [6.657, 4.666, 8.916], [1.607, 3.85, 6.327], [4.051, 5.562, 8.839], [10.165, 6.702, 6.685], [6.602, 9.758, 5.798], [6.542, 1.369, 10.901], [1.216, 6.734, 6.246], [3.414, 2.062, 10.286], [7.014, 8.479, 11.788], [4.703, 9.578, 9.688], [2.69, 1.112, 6.402], [5.698, 7.529, 11.555], [1.838, 6.36, 12.431], [0.278, 10.057, 11.022], [4.562, 8.417, 10.773], [0.95, 7.736, 12.69], [8.066, 5.465, 8.836], [3.368, 0.514, 14.611], [10.085, 0.259, 12.212], [8.619, 6.443, 6.283], [5.19, 9.317, 8.17], [2.451, 5.576, 8.593], [8.099, 9.102, 5.949], [5.861, 4.18, 22.618], [4.391, 7.68, 24.005], [3.095, 2.433, 24.38], [4.626, 10.505, 19.809], [5.538, 9.43, 24.431], [4.45, 6.851, 15.946], [4.694, 0.919, 17.148], [8.39, 4.181, 22.428], [9.796, 7.104, 19.055], [6.977, 5.93, 22.908], [1.727, 2.433, 22.905], [1.749, 2.437, 20.877], [9.458, 9.465, 20.279], [5.077, 6.955, 12.879], [1.728, 9.432, 22.903], [8.69, 3.987, 20.278], [0.289, 2.43, 24.432], [2.982, 0.882, 20.212], [6.736, 1.719, 14.952], [3.096, 9.435, 24.378], [3.094, 5.936, 24.379], [4.391, 0.68, 24.008], [3.301, 7.382, 20.188], [9.08, 3.373, 14.485], [2.575, 4.185, 20.28], [4.264, 5.667, 20.01], [4.348, 8.09, 18.604], [2.38, 4.431, 18.284], [5.358, 0.394, 15.271], [3.141, 7.682, 22.42], [2.006, 9.412, 20.548], [5.536, 5.929, 24.43], [10.561, 4.438, 19.829], [8.345, 5.933, 24.384], [7.311, 2.441, 20.814], [3.718, 2.684, 17.566], [0.611, 4.182, 22.618], [7.005, 9.389, 20.814], [0.612, 7.682, 22.618], [0.289, 9.432, 24.431], [9.642, 7.681, 24.01], [7.122, 5.56, 15.99], [2.121, 1.369, 18.366], [0.61, 5.535, 18.229], [9.526, 1.919, 19.506], [5.686, 9.694, 18.337], [4.39, 4.179, 24.008], [8.391, 0.682, 22.426], [5.308, 3.756, 17.362], [8.347, 2.434, 24.385], [8.392, 7.68, 22.426], [10.645, 1.683, 17.915], [1.856, 6.046, 20.815], [6.978, 2.432, 22.91], [0.339, 9.957, 17.785], [5.996, 9.302, 16.26], [7.739, 4.359, 18.661], [3.141, 0.682, 22.422], [5.863, 0.682, 22.618], [9.644, 0.68, 24.009], [0.612, 0.682, 22.614], [1.726, 5.933, 22.904], [0.505, 8.78, 19.265], [5.538, 2.431, 24.435], [6.979, 9.431, 22.908], [8.11, 0.605, 20.267], [5.865, 7.681, 22.617], [9.641, 4.181, 24.012], [8.346, 9.434, 24.383], [8.134, 7.73, 20.191], [3.138, 4.182, 22.424], [0.288, 5.932, 24.433], [3.422, 9.304, 12.881], [0.552, 4.24, 14.999], [3.96, 2.713, 19.67], [9.241, 1.069, 14.248], [0.876, 6.162, 16.305], [7.654, 3.319, 16.588], [6.488, 7.215, 14.696], [5.693, 6.046, 17.884], [9.357, 1.252, 16.502], [5.728, 3.89, 20.186], [1.872, 7.309, 18.594], [2.558, 7.825, 16.252], [7.308, 0.374, 18.493], [8.52, 9.589, 16.998], [6.871, 3.676, 13.346], [5.536, 9.874, 13.428], [7.489, 5.877, 20.758], [7.069, 8.019, 18.534], [2.281, 3.829, 11.543], [10.474, 3.666, 17.188], [0.124, 7.378, 9.389], [10.916, 2.427, 11.756], [3.675, 2.634, 13.126], [7.46, 0.642, 12.042]]}, "run_times": ["melt and quench of 2 cells with the learned potential PET-MAD, 64 runs (168 atoms): 3,001 to 10,819 s each on 4 vCPUs (AMD EPYC, Intel Xeon).", "r²SCAN relaxation, 126 runs (168 atoms): 140 to 1,086 s each on 16 vCPUs (AMD EPYC, Intel Xeon).", "HSE06 single point, 4 runs (168 atoms): 629 to 934 s each on 16 vCPUs (AMD EPYC, Intel Xeon)."]}